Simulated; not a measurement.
{"formula": "AgSn2TeS3", "space_group": "R-3m", "property": "Seebeck coefficient against doping and temperature", "of": {"carriers": "holes"}, "method": {"name": "Boltzmann equation at a constant relaxation time, on r²SCAN's bands with spin–orbit coupling and without rVV10", "program": "The DFT code and BoltzTraP2 26.3.1", "known_error": "In our tests on six undoped semimetals at 300 K, it had the wrong sign in four, and missed the measured coefficients by 9 to 177 μV/K. In later tests with the DFT code on ScAs and WSi₂, whose bands overlap by over 1 eV, it had the right signs, and missed their small coefficients by up to 7 μV/K. In our tests on 18 doped crystals with gaps under 1 eV in r²SCAN, it missed 76 measured coefficients by 24 μV/K in the median, and nine in ten by under 100."}, "notes": ["BoltzTraP2 interpolated the bands from 214 k-points that symmetry leaves distinct, and misses further points near the edges by about 1 meV.", "Each mass is that of one parabolic band with as many holes and the same conductivity or Seebeck coefficient. Those are of the holes alone, and count the undoped crystal's own among them.", "The values without an axis are for grains of all orientations side by side.", "While one sign of carrier conducts, the coefficient depends on how the relaxation time changes with energy, and not on its length. The second set of values has scattering in proportion to the density of states, which in doped crystals missed measurements by more, nearly always falling short, and sometimes had the wrong sign.", "The highest power factor is sought among the dopings of 10¹⁷ to 10²¹ per cm³ that give the coefficient the carriers' own sign, and leave the Fermi level within 0.5 eV of the gap.", "Doping only moves the Fermi level in the static crystal's bands, which is crude at 10²¹ per cm³. Phonon drag and polarons are left out, and whether the crystal can be so doped or so heated isn't calculated.", "The remaining notes are on the crystal's structure and ground state.", "r²SCAN+rVV10 puts Cu's and Ag's filled d levels too high, so such a compound's gap is typically 0.6 to 1.1 eV too narrow, and can close."], "caution": "Some of these results are doubtful; see the notes after them.", "values": {"net_doping_per_cm3": [1e+18, 1e+19, 1e+20, 1e+21], "seebeck_coefficient_microvolt_per_K": {"300 K": [74, 322, 226, 60], "600 K": [-29, -3, 166, 97], "900 K": [-52, -45, 23, 107]}, "seebeck_coefficient_with_scattering_by_density_of_states_microvolt_per_K": {"300 K": [-179, -23, 194, 57], "600 K": [-115, -105, 32, 102], "900 K": [-96, -92, -49, 111]}, "seebeck_coefficient_by_axis_microvolt_per_K": {"a": {"300 K": [-258, 118, 267, 95], "600 K": [-195, -179, 37, 132], "900 K": [-167, -163, -109, 126]}, "c": {"300 K": [264, 369, 220, 48], "600 K": [126, 146, 218, 83], "900 K": [83, 89, 133, 98]}}, "conductivity_over_relaxation_time_1e18_per_ohm_m_s": {"300 K": [0.22, 0.39, 3.1, 24], "600 K": [2.7, 2.6, 3.5, 21], "900 K": [7.1, 7.1, 7.0, 20]}, "conductivity_over_relaxation_time_by_axis_1e18_per_ohm_m_s": {"a": {"300 K": [0.12, 0.11, 0.67, 8.7], "600 K": [1.9, 1.8, 1.5, 9.0], "900 K": [5.7, 5.6, 4.8, 9.4]}, "c": {"300 K": [0.43, 0.94, 7.9, 53], "600 K": [4.1, 4.3, 7.6, 46], "900 K": [9.8, 9.9, 12, 41]}}, "undoped_seebeck_coefficient_microvolt_per_K": {"300 K": 16, "600 K": -32, "900 K": -53}, "undoped_seebeck_coefficient_with_scattering_by_density_of_states_microvolt_per_K": {"300 K": -180, "600 K": -116, "900 K": -96}, "undoped_seebeck_coefficient_by_axis_microvolt_per_K": {"a": {"300 K": -289, "600 K": -196, "900 K": -168}, "c": {"300 K": 221, "600 K": 124, "900 K": 83}}, "undoped_conductivity_over_relaxation_time_1e18_per_ohm_m_s": {"300 K": 0.23, "600 K": 2.7, "900 K": 7.1}, "undoped_conductivity_over_relaxation_time_by_axis_1e18_per_ohm_m_s": {"a": {"300 K": 0.14, "600 K": 1.9, "900 K": 5.8}, "c": {"300 K": 0.41, "600 K": 4.1, "900 K": 9.8}}, "undoped_carriers_of_each_sign_per_cm3": {"300 K": 3.4e+18, "600 K": 4.3e+19, "900 K": 1.2e+20}, "fermi_level_below_the_valence_band_top_eV": {"300 K": [-0.1, -0.07, -0.01, 0.11], "600 K": [-0.12, -0.11, -0.06, 0.1], "900 K": [-0.13, -0.13, -0.1, 0.08]}, "conductivity_mass_in_electron_masses": {"300 K": [0.89, 0.89, 0.92, 1.2], "600 K": [1.1, 1.1, 1.1, 1.3], "900 K": [1.3, 1.3, 1.3, 1.5]}, "seebeck_mass_in_electron_masses": {"300 K": [2.7, 2.7, 2.6, 2.0], "600 K": [2.2, 2.2, 2.2, 1.8], "900 K": [1.8, 1.8, 1.8, 1.5]}, "highest_power_factor_over_relaxation_time_1e10_W_per_m_K2_s": {"300 K": 17, "600 K": 26, "900 K": 24}, "doping_at_that_power_factor_per_cm3": {"300 K": 2e+20, "600 K": 5e+20, "900 K": 8e+20}, "seebeck_coefficient_at_that_power_factor_microvolt_per_K": {"300 K": 170, "600 K": 151, "900 K": 120}, "gap_of_these_bands_eV": 0.15}, "structure": {"cell": {"a": 7.841, "c": 20.267}, "sites": [["Ag", "6c", 0, 0, 0.4261], ["Sn", "3a", 0, 0, 0], ["Sn", "9d", 0.5, 0, 0.5], ["Te", "6c", 0, 0, 0.2597], ["S", "18h", 0.153, 0.847, 0.0982]], "relaxed_in": "r²SCAN+rVV10", "starting_structure": "a calculated one from the Alexandria database"}, "ground_state": {"method": "r²SCAN+rVV10", "program": "dft", "energy_above_hull_meV_per_atom": 60, "magnetic_order": "none"}, "notes_on_the_results": {"notes": ["The undoped crystal's own electrons and holes change the coefficient by 10 μV/K or more up to 10¹⁹ per cm³ at 300 K, up to 10²⁰ at 600 K and up to 10²¹ at 900 K, and the second set's often at heavier doping and lower temperature too. Those values, of which some even have their sign reversed, hang on the gap, and on giving electrons and holes the same relaxation time. r²SCAN usually makes a gap too narrow. HSE06 gives these bands a gap of 0.49 eV.", "The bands have a gap of 0.15 eV, against a gap of 0.13 eV without spin–orbit coupling. A narrow gap or an overlap can change much with the method, and these results with it.", "Within 0.3 eV of their top, the valence bands have maxima at a point near k = (0.12, 0.12, 1.5) (one valley). Here k is in the reciprocal axes of the conventional cell. Valleys with a barrier of under 15 meV between them count as one.", "The undoped values hang on the gap, and the coefficient above all on the assumption that electrons and holes have the same relaxation time. At 300 K the two sets disagree even in its sign, so the bands alone don't settle it."]}, "run_times": {"this_property": ["r²SCAN single point, 2 runs (14 atoms): 8 s (3×3×3 k-mesh) and 12 s (5×5×5 k-mesh) on 4 vCPUs (AMD EPYC).", "r²SCAN single point with band energies (14 atoms, 4×4×4 k-mesh, bands at 61 k-points): 12 s on 16 vCPUs (AMD EPYC).", "r²SCAN single point with band energies, 3 runs (14 atoms, 4×4×4 k-mesh): from 14 s (bands at 15 k-points) to 17 s (bands at 19 k-points) on 4 vCPUs (AMD EPYC), summing to 46 s.", "r²SCAN+SOC single point with band energies, 3 runs (14 atoms, 4×4×4 k-mesh): from 23 s (bands at 19 k-points) to 64 s (bands at 109 k-points) on 16 vCPUs (Intel Xeon), summing to 2.5 min.", "BoltzTraP2, band interpolation and Boltzmann transport (14 atoms, 7 bands, 214 irreducible k-points): 2 s on 4 vCPUs (Intel Xeon).", "BoltzTraP2, band interpolation and search for valleys (14 atoms, 7 bands, 214 irreducible k-points): 3 s on 4 vCPUs (Intel Xeon).", "Together these used 48 vCPU-minutes."]}}